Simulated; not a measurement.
{"material": "amorphous Hf₆₆Zr₂₆La₈ oxide", "family": "amorphous high-κ oxides", "design": {"base": "Hf", "second": "La", "second_percent": 8, "third": "Zr", "third_percent": 26, "fourth": null, "fourth_percent": 0, "nitrogen": 0}, "nominal_atomic_percent": {"Hf": 22.3, "La": 2.7, "O": 66.22, "Zr": 8.78}, "method": "One cell of this glass, which learned potentials quenched from the melt and DFT then relaxed. One cell's values scatter about the glass's. Springs kept the hot anions from pairing. So fast a quench leaves more disorder than a real glass has, and the composition may really crystallise or unmix. VASP then calculated the cells in r²SCAN+rVV10 at one k-point, without spin. A cell counts as relaxed if no force is over 0.15 eV/Å. A learned potential proposes how the ions follow a strain or a field, and directions in which it slides are pinned. That can leave one cell's modulus a fifth too high. The moduli are Voigt's averages, an upper bound. Neighbours are counted within 1.32 times the cation's usual distance to its three nearest anions, and their means are over the cations. The mean bond length averages each kind of bond's median. The formation energy is from the elements' crystals and molecules, whose runs had their own cutoff and k-meshes, with no correction. The electrons' responses are plain r²SCAN's. The spectrum is of independent electrons on a finer mesh, with the empty bands raised by HSE06's shift. Tauc's line is fitted where α is 30,000 to 200,000 per cm, and no gap is given where it ends well below the cells' lowest transitions. The index is at 633 nm, from ε∞ in a finite field, with that spectrum's dispersion.", "check_against_measurements": {"summary": "Against measurements on dense films and bulk glasses of oxides and oxynitrides, this method's mean error, and its root-mean-square error in a change, were: density 1% low and 5% (45 cases); Young's modulus 18% low and 21% (29 cases); index 1% high and 3% (34 cases); dielectric constant κ 3% low and 37% (76 cases); Tauc gap 13% low and 23% (31 cases, and 1 with no value). Over amorphous materials of all sorts, they were 1% high and 2% for 50 bond lengths, and 1% high and 13% for 53 coordination numbers. No formation energy or thermal conductivity was compared.", "properties": {"density": {"bar": "met", "least_change_taken_as_resolved": "12%"}, "Young's modulus": {"bar": "missed, with an error in a change of 21% (23% among films), against a bar of 11% and 64% for predicting no change", "least_change_taken_as_resolved": "26%"}, "refractive index": {"bar": "missed, with an error in a change of 4.1% among films, against a bar of 3.5% and 19% for predicting no change", "least_change_taken_as_resolved": "7%"}, "dielectric constant κ": {"bar": "missed, with an error in a change of 37% (45% among films), against a bar of 15% and 90% for predicting no change", "least_change_taken_as_resolved": "57%"}, "Tauc gap": {"bar": "missed, with an error in a change of 23%, against a bar of 9% and 39% for predicting no change", "least_change_taken_as_resolved": "26%"}, "mean bond length": {"bar": "missed, with an error in a change of 2.7% among films, against a bar of 2% and 22% for predicting no change", "least_change_taken_as_resolved": "4%"}, "mean coordination number": {"bar": "missed, with an error in a change of 13% (15% among films), against a bar of 10% and 69% for predicting no change", "least_change_taken_as_resolved": "17%"}}}, "atoms_in_the_cell": {"Hf": 22, "La": 2, "O": 65, "Zr": 9}, "density_g_per_cm3": 8.092, "youngs_modulus_gpa": 149.352, "mean_coordination": 6.424, "mean_bond_length_angstrom": 2.149, "formation_energy_ev_per_atom": -3.713, "static_dielectric_constant": 21.079, "refractive_index": 2.109, "tauc_gap_ev": 5.349, "bulk_modulus_gpa": 133.016, "shear_modulus_gpa": 56.88, "electronic_dielectric_constant": 4.315, "hse06_gap_between_levels_at_gamma_ev": 4.982, "failures": [], "structure_from_the_learned_potential": {"cubic_cell_side_angstrom": 10.776, "positions_angstrom": {"Hf": [[4.281, 10.326, 6.928], [4.937, 2.491, 9.617], [10.268, 5.817, 9.919], [9.453, 8.359, 4.532], [7.437, 6.855, 7.315], [5.919, 2.937, 6.589], [0.419, 6.08, 6.323], [10.02, 2.934, 1.126], [8.05, 1.169, 3.862], [2.163, 8.477, 5.05], [7.847, 10.653, 7.159], [2.62, 4.349, 8.113], [7.718, 4.199, 9.232], [3.246, 7.838, 1.866], [3.875, 10.28, 10.072], [10.604, 2.235, 8.45], [1.78, 0.281, 2.04], [4.767, 6.24, 10.166], [0.027, 0.488, 5.655], [6.453, 3.868, 1.693], [5.104, 10.487, 2.224], [10.497, 8.685, 0.818]], "La": [[2.723, 3.662, 1.179], [8.021, 4.848, 4.642]], "O": [[4.621, 1.413, 6.094], [6.475, 6.835, 5.581], [5.179, 8.466, 2.524], [3.44, 6.208, 8.558], [0.872, 5.675, 8.365], [9.95, 8.944, 2.699], [3.545, 1.43, 10.634], [2.81, 3.048, 4.617], [9.257, 6.926, 6.193], [7.328, 1.62, 5.89], [2.261, 9.366, 3.263], [1.262, 7.392, 1.602], [6.173, 9.719, 6.447], [3.678, 4.189, 9.974], [8.775, 10.32, 5.201], [9.503, 6.744, 0.954], [2.274, 5.049, 6.134], [0.758, 2.249, 6.486], [7.468, 8.449, 3.75], [4.878, 0.567, 8.62], [9.559, 1.684, 10.21], [8.37, 4.006, 0.472], [1.054, 2.112, 1.51], [7.237, 2.946, 3.313], [7.026, 0.165, 2.351], [8.414, 6.192, 9.159], [8.49, 9.25, 0.416], [0.287, 9.337, 5.29], [1.535, 2.914, 9.039], [3.809, 6.06, 1.14], [7.261, 4.745, 7.211], [1.266, 1.059, 3.954], [0.814, 10.259, 0.506], [1.749, 4.769, 3.209], [6.915, 5.628, 2.548], [4.311, 3.308, 7.769], [9.819, 0.554, 7.476], [10.286, 4.49, 5.523], [3.577, 6.99, 3.933], [3.564, 8.07, 10.391], [10.066, 3.993, 2.927], [9.78, 1.89, 4.55], [6.738, 2.586, 8.518], [5.758, 10.015, 0.106], [0.42, 4.717, 0.591], [8.132, 8.712, 7.928], [5.944, 7.355, 8.657], [4.907, 10.405, 4.215], [9.696, 3.966, 8.774], [7.538, 0.022, 9.188], [3.981, 8.471, 6.016], [3.633, 1.208, 2.538], [5.382, 4.273, 5.222], [2.472, 10.555, 5.869], [3.345, 9.891, 1.22], [2.937, 9.603, 8.409], [0.695, 6.983, 4.465], [6.292, 2.066, 0.472], [9.143, 6.526, 3.482], [6.034, 4.571, 10.373], [1.478, 7.77, 6.902], [4.627, 3.995, 2.582], [0.345, 7.706, 9.81], [9.066, 1.385, 1.972], [6.478, 7.292, 0.364]], "Zr": [[7.074, 8.746, 9.747], [7.859, 0.658, 0.376], [7.704, 7.381, 2.002], [3.331, 1.135, 4.564], [0.681, 3.236, 4.473], [3.701, 4.877, 4.301], [2.126, 7.722, 8.771], [0.127, 5.935, 2.572], [5.518, 8.34, 4.643]]}}, "structure_relaxed_by_dft": {"cubic_cell_side_angstrom": 10.757, "positions_angstrom": {"Hf": [[4.28, 10.297, 6.912], [4.927, 2.485, 9.6], [10.229, 5.799, 9.92], [9.455, 8.35, 4.521], [7.423, 6.839, 7.292], [5.906, 2.938, 6.575], [0.409, 6.067, 6.33], [9.996, 2.935, 1.141], [8.033, 1.152, 3.862], [2.166, 8.453, 5.048], [7.832, 10.647, 7.156], [2.615, 4.346, 8.095], [7.701, 4.182, 9.201], [3.245, 7.824, 1.869], [3.851, 10.261, 10.051], [10.596, 2.218, 8.45], [1.772, 0.264, 2.048], [4.76, 6.225, 10.143], [0.01, 0.491, 5.653], [6.439, 3.862, 1.69], [5.093, 10.485, 2.204], [10.478, 8.678, 0.802]], "La": [[2.698, 3.646, 1.167], [8.021, 4.834, 4.629]], "O": [[4.621, 1.404, 6.091], [6.473, 6.815, 5.551], [5.19, 8.457, 2.512], [3.434, 6.202, 8.53], [0.87, 5.662, 8.361], [9.982, 8.958, 2.698], [3.54, 1.431, 10.626], [2.813, 3.043, 4.611], [9.241, 6.92, 6.183], [7.317, 1.615, 5.881], [2.245, 9.353, 3.26], [1.261, 7.387, 1.596], [6.177, 9.692, 6.411], [3.678, 4.196, 9.951], [8.771, 10.309, 5.198], [9.479, 6.742, 0.953], [2.263, 5.037, 6.121], [0.755, 2.244, 6.487], [7.471, 8.456, 3.746], [4.874, 0.552, 8.609], [9.535, 1.686, 10.207], [8.368, 4.019, 0.454], [1.03, 2.103, 1.545], [7.217, 2.936, 3.306], [7.018, 0.159, 2.354], [8.389, 6.179, 9.123], [8.466, 9.23, 0.431], [0.298, 9.325, 5.293], [1.543, 2.909, 9.041], [3.805, 6.05, 1.136], [7.248, 4.722, 7.184], [1.259, 1.055, 3.968], [0.848, 10.231, 0.471], [1.743, 4.761, 3.202], [6.904, 5.618, 2.531], [4.3, 3.29, 7.755], [9.795, 0.546, 7.481], [10.272, 4.476, 5.521], [3.55, 6.983, 3.917], [3.558, 8.061, 10.372], [10.025, 4.005, 2.925], [9.756, 1.898, 4.542], [6.728, 2.562, 8.493], [5.745, 10.007, 0.113], [0.425, 4.708, 0.599], [8.113, 8.697, 7.907], [5.921, 7.347, 8.624], [4.897, 10.402, 4.2], [9.687, 3.949, 8.761], [7.526, 0.017, 9.175], [3.987, 8.445, 6.009], [3.606, 1.21, 2.528], [5.385, 4.262, 5.192], [2.488, 10.523, 5.86], [3.344, 9.869, 1.225], [2.921, 9.584, 8.389], [0.682, 6.97, 4.462], [6.28, 2.061, 0.48], [9.12, 6.54, 3.468], [6.023, 4.545, 10.343], [1.485, 7.747, 6.886], [4.614, 3.983, 2.556], [0.324, 7.68, 9.793], [9.046, 1.385, 1.983], [6.452, 7.268, 0.346]], "Zr": [[7.054, 8.727, 9.719], [7.844, 0.648, 0.384], [7.671, 7.383, 1.996], [3.327, 1.129, 4.56], [0.681, 3.223, 4.454], [3.701, 4.871, 4.284], [2.114, 7.707, 8.763], [0.131, 5.937, 2.571], [5.527, 8.339, 4.637]]}}, "run_times": ["melt and quench on the learned potential PET-MAD-S 1.6 (with VASP's single points, to correct its pressure), 6 runs (98 to 100 atoms): 7,912 to 17,747 s each on 4 vCPUs (AMD EPYC).", "r²SCAN+rVV10 relaxation in VASP, 6 runs (98 to 100 atoms): 315 to 3,295 s each on 16 vCPUs (AMD EPYC, Intel Xeon).", "r²SCAN response to a field in VASP, 4 runs (98 to 100 atoms): 1,465 to 4,091 s each on 16 vCPUs (AMD EPYC, Intel Xeon).", "r²SCAN+rVV10 force constants in VASP, 4 runs (98 to 100 atoms): 646 to 1,693 s each on 16 vCPUs (AMD EPYC).", "r²SCAN+rVV10 elastic constants in VASP, 6 runs (98 to 100 atoms): 1,091 to 2,172 s each on 16 vCPUs (AMD EPYC).", "HSE06 levels in VASP, 4 runs (98 to 100 atoms): 316 to 483 s each on 16 vCPUs (AMD EPYC, Intel Xeon).", "r²SCAN optical spectrum in VASP, 4 runs (98 to 100 atoms): 586 to 1,483 s each on 16 vCPUs (AMD EPYC, Intel Xeon)."]}